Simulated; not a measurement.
{"formula": "CaCo2AsP", "space_group": "I4mm", "property": "magnetocrystalline anisotropy and orbital moments", "method": {"name": "r²SCAN with spin–orbit coupling, in the projected form, by second variation, summed by tetrahedra, without the spins' canting", "program": "dft", "known_error": "On 20 ferromagnetic metals in our tests, given their measured structures and orders, it had the measured easy direction for 16 and the anisotropy constant within a factor of two for 10, but another order can reverse its sign. r²SCAN has no unique form for spins that can tilt. On 60 random magnets with small cells, in the DFT code but with smearing, older PAW data and coarser k-meshes, the spin–orbit part in its multicollinear form, which we trust less, differed from the projected form's by a median of 21%, and had the other sign for 6."}, "notes": ["The anisotropy is for 0 K, and includes the dipolar energy. We haven't tested the orbital moments against measurements.", "The remaining notes are on the crystal's structure and ground state.", "r²SCAN puts the magnetic metals Cr, Fe and Co too low in energy beside many of their compounds, so one that has been made can seem unstable, most of all where that element is among its competing phases.", "r²SCAN can give a metal moments that are too large, or that the real one lacks, and can choose the wrong order."], "structure": {"cell": {"a": 3.913, "c": 9.888}, "sites": [["Ca", "2a", 0, 0, 0], ["Co", "4b", 0, 0.5, 0.2413], ["As", "2a", 0, 0, 0.3671], ["P", "2a", 0, 0, 0.6391]], "relaxed_in": "r²SCAN", "starting_structure": "a calculated one from the Open Quantum Materials Database"}, "values": {"anisotropy_constant_MJ_per_m3": -0.3, "anisotropy_energy_meV_per_magnetic_atom": -0.07, "easy_plane_at_right_angles_to": "c", "direction_is_clear_of_the_k_point_error": true, "field_that_turns_it_out_of_the_plane_T": 3.3, "spin_magnetisation_T": 0.23, "orbital_moments_μB": {"spins along c": {"Co": 0.027}, "spins along a": {"Co": 0.019}}}, "ground_state": {"method": "r²SCAN", "program": "dft", "energy_above_hull_meV_per_atom": 63, "magnetic_order": "ferromagnetic"}, "notes_on_the_results": {"notes": ["Spin–orbit coupling is added to the collinear state by second variation. In r²SCAN the spin moments within atomic spheres are Co 0.77 μB.", "The spins lie in the plane at right angles to c. Along c they cost 0.070 meV per magnetic atom more, so K = −0.296 MJ/m³, to within about 0.009 from the k-points and how they are summed.", "In meV per magnetic atom, the energy along a less that along c is made of −0.068 from spin–orbit coupling in second variation with smearing, +0.002 from removing the smearing and −0.004 from the dipolar fields between the atoms (without a sample's shape). Half the change in each element's spin–orbit energy is Ca −0.001, Co −0.077, As +0.008, P +0.003. That splits what two elements cause together equally between them, and would add up to the first part if second order were exact.", "Orbital moments are means over a site's atoms, projected on orthogonalised (Löwdin) atomic orbitals, in second variation, and positive where parallel to the atom's spin.", "As a magnet it has no easy axis, and so no magnetic hardness.", "The dipolar part is summed over the spin density of the run without spin–orbit coupling. It leaves out each atom's field on itself, taking an atom to be all the points that lie nearest to it. With touching spheres as the atoms, it would be −0.003 meV per magnetic atom, in place of −0.004.", "In its projected form, r²SCAN sees the spin density only along the direction that is being tested, so a tilt of the spins away from that direction has no exchange field. Symmetry lets the spins cant when they lie along some of these directions. The projected form leaves out the energy of that canting, which can exceed the whole anisotropy, and reverse its sign.", "The finest k-mesh has 4,096 points. The directions' energies are summed on it by tetrahedra, which have no smearing but converge more slowly with the k-mesh. The density, the spin and orbital moments and the elements' shares have a Gaussian smearing of 0.1 eV. The PAW data and the cutoff, of 561 eV, are the defaults of the DFT code."]}, "run_times": {"this_property": ["r²SCAN single point (5 atoms, 512 k-points, spin-polarised): 18 s on 4 vCPUs (Intel Xeon).", "NumPy and SciPy, dipolar sum over the spin density: 3 s on 4 vCPUs (Intel Xeon).", "r²SCAN single point with force-theorem magnetic anisotropy, continued from the converged state, 2 runs (5 atoms, 512 k-points, spin-polarised): 32 s and 1.9 min (4,096-point k-mesh for the non-self-consistent bands) on 4 vCPUs (Intel Xeon).", "Together these used 11 vCPU-minutes."]}}